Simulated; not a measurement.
{"material": "amorphous SiO₂/largely crystalline HfO₂ with an oxide layer of 75% Sr and 25% Ho", "family": "dipole layers between amorphous silica and largely crystalline hafnia", "design": {"dopant": "Sr", "codopant": "Ho", "share": 25}, "added_cations_1e14_per_cm2": {"Ho": 1.81, "Sr": 5.44}, "method": "Learned potentials made this structure. NEP89 quenched the two films, and PET-MAD relaxed them, and then, with every mass set to 25 u, melted the middle of the stack at 5000 K, held it at 3200 K for 4.5 ps, cooled it to 1400 K in 9 ps and then to 100 K, and relaxed it. r²SCAN in our DFT code at 500 eV (PAW, Γ point, dipole correction) then relaxed it for up to 12 steps, towards 0.12 eV/Å. Atoms tagged 0 stayed where the potentials put them, and those tagged 2 moved as one body. The undoped stacks' and crystalline oxides' values were calculated beforehand in our DFT code, with the same PAW files. A threshold shift is the vacuum step of a blank, which is the same stack with a layer of HfO₂, less this stack's. The learned potential is poor for open 4f shells, so it melted Y in place of Ho, and only the DFT relaxation tells the two apart. There Ho is trivalent, with its 4f electrons held in the core, so their levels are left out of the gap.", "check_against_measurements": "This method missed its check: for six elements, differences between mean shifts were 0.32 V off, where 0.25 was allowed and predicting no change gives 0.44. That supports a large change's direction, and not its size. The other quantities are unchecked. No measured shift was compared for Ho. Measured with Sr alone, in other stacks: the most negative of five caps of unknown dose (Kirsch et al., Applied Physics Letters, 2008), whose shifts were 0.25 to 0.6 V in size (Sivasubramani et al., VLSI Symposium 2007).", "limits": "There is no silicon channel, gate metal or fixed charge, and the layer was put at the interface by hand. The potentials have no explicit long-range electrostatics. PET-MAD's energies favour large dipoles more than r²SCAN's do, so it probably exaggerates differences between layers. The slab's free faces can set its gap. The melt's height is fixed by an assumed volume for each oxide, which the added thickness mostly repeats.", "note": "This is one small glass. Its step scatters from glass to glass by 0.6 to 1.2 V, depending on the layer, so only the mean of many is a prediction. A state's shares are as our DFT code divides it among the atoms, and another division would give other shares.", "caution": "Some of these results are doubtful; see the notes after them.", "zero_of_the_shifts": "The blank only adds HfO₂ to HfO₂, which should shift nothing, yet its vacuum step lies 0.26 ± 0.05 V from that of the stack with no layer, for an unknown cause. So the zero of these shifts is unsure by about that much, and those from the blank were mostly more negative than the measured ones.", "threshold_shift_of_all_cells_V": {"mean": -0.954, "standard_error": 0.081, "cells": 128, "mean_from_the_stack_with_no_layer": -0.689}, "r2SCAN": {"vacuum_step_hafnia_less_silica_eV": -0.307, "slab_gap_eV": 4.111, "highest_filled_state_shares": {"Si": 0.0, "O": 0.95, "Hf": 0.04, "Ho": 0.0, "Sr": 0.01}, "lowest_empty_state_shares": {"Si": 0.26, "O": 0.67, "Hf": 0.03, "Ho": 0.0, "Sr": 0.04}, "threshold_shift_V": -1.098, "largest_force_left_eV_per_angstrom": 0.105, "dopants": {"Ho": {"effective_coordination_number": 5.07, "oxygen_bond_angstrom": 2.237, "share_of_its_oxygens_on_Si": 0.4, "share_of_its_oxygens_on_Hf": 0.7}, "Sr": {"effective_coordination_number": 5.31, "oxygen_bond_angstrom": 2.518, "share_of_its_oxygens_on_Si": 0.38, "share_of_its_oxygens_on_Hf": 0.65}}, "Si_O_Si_bridges": 42, "oxygens_on_one_Si": 12, "O_O_bonds": 0}, "structure_from_the_learned_potentials": {"cell_angstrom": [10.5, 10.5, 29.0], "elements": "Si O Si O O Si Si O Si O O O O Si O Si O O O O Si O Si O O Si Si Si O O O O Si O O Si O O O Si O O O Si O Si O O O O O O O Si Si O O O O O O O Si Si Si O Si O O Si O O O Hf O O O Hf Hf O Hf O O O O O O O O O O Hf O O O Hf O O O Hf O O O O O Hf O O O Hf O Hf O Hf Hf O Hf O O O O O Hf Hf O Hf Hf O O O Hf O Hf Hf O O Hf O O O Hf O Hf Hf O Ho O Sr Sr Sr Ho O Sr Sr O O Sr O O O O", "tags": "00001100011011111111101000011110101011010100110101001100111000000000110012211121221212212221111111212211222122122122121112221111221221122122211111111111111111111", "positions_angstrom": [[4.75, 7.036, 8.672], [2.42, 5.132, 5.926], [0.911, 1.338, 6.191], [9.968, 1.146, 5.422], [6.261, 1.726, 12.694], [7.902, 6.402, 9.042], [4.015, 5.354, 6.304], [6.361, 6.863, 8.882], [9.177, 10.267, 5.855], [8.311, 9.271, 11.36], [4.573, 5.443, 12.539], [8.077, 5.046, 8.024], [4.632, 2.293, 15.09], [3.601, 9.326, 9.93], [4.384, 7.848, 10.054], [2.784, 9.097, 13.086], [3.183, 5.041, 10.194], [2.352, 4.015, 12.431], [4.518, 0.131, 9.392], [2.274, 8.831, 9.136], [1.788, 4.743, 9.39], [4.184, 5.686, 7.912], [4.643, 6.74, 13.55], [8.884, 2.545, 8.137], [4.571, 6.675, 5.516], [6.017, 2.934, 6.279], [1.333, 4.062, 6.52], [6.267, 2.602, 11.332], [3.249, 7.536, 13.244], [8.499, 5.834, 10.439], [3.254, 9.674, 11.525], [9.097, 10.41, 7.495], [0.82, 3.452, 11.884], [2.568, 8.235, 5.535], [4.695, 3.19, 11.295], [8.727, 3.839, 7.163], [0.074, 8.372, 10.104], [6.536, 1.566, 10.066], [7.56, 3.459, 6.074], [8.482, 4.881, 11.778], [10.188, 4.301, 6.526], [7.969, 5.638, 13.04], [1.618, 2.688, 5.685], [0.97, 7.788, 8.888], [1.163, 6.203, 9.077], [9.113, 9.09, 9.999], [4.386, 8.223, 7.612], [0.903, 1.95, 12.386], [6.209, 0.022, 7.53], [9.539, 0.293, 9.769], [0.701, 8.116, 7.353], [10.209, 9.089, 5.334], [0.93, 3.727, 10.287], [9.487, 4.992, 17.446], [6.171, 10.5, 5.9], [0.667, 1.459, 7.79], [8.522, 7.947, 8.893], [7.439, 3.674, 11.324], [3.768, 10.029, 13.973], [5.818, 1.536, 5.439], [7.659, 10.104, 5.325], [1.819, 3.884, 8.041], [4.148, 8.184, 5.989], [5.887, 1.155, 8.64], [1.2, 8.951, 6.049], [4.926, 4.071, 5.886], [9.696, 1.158, 8.381], [5.078, 9.391, 5.399], [9.95, 4.249, 12.195], [3.705, 4.49, 11.615], [1.77, 10.483, 6.06], [5.759, 2.565, 7.849], [9.557, 10.297, 15.794], [4.227, 2.395, 23.251], [0.227, 9.399, 21.663], [5.992, 7.543, 13.391], [0.469, 9.167, 18.318], [5.873, 9.296, 19.229], [6.893, 7.645, 22.148], [0.801, 1.555, 17.184], [4.23, 5.894, 23.25], [3.084, 0.646, 23.673], [2.522, 3.185, 18.245], [5.526, 7.644, 23.62], [6.662, 3.966, 15.366], [0.229, 5.897, 21.662], [5.477, 9.398, 21.664], [5.73, 8.964, 17.127], [0.274, 4.145, 23.617], [8.003, 2.395, 21.859], [8.005, 5.896, 21.857], [0.712, 2.243, 19.04], [4.08, 10.303, 18.897], [7.704, 1.434, 16.902], [1.032, 4.217, 20.03], [4.365, 7.298, 16.954], [9.43, 3.361, 17.808], [7.912, 9.491, 18.431], [8.333, 4.146, 23.67], [2.486, 5.072, 18.795], [5.474, 2.397, 21.664], [3.085, 7.646, 23.672], [9.35, 1.261, 19.357], [7.019, 4.0, 19.99], [0.224, 2.394, 21.66], [9.479, 2.394, 23.247], [3.083, 4.146, 23.675], [9.256, 7.859, 20.218], [5.525, 4.144, 23.62], [9.482, 9.395, 23.251], [6.6, 0.728, 19.918], [9.478, 5.894, 23.248], [0.277, 0.647, 23.62], [6.753, 2.092, 14.705], [1.642, 4.146, 22.147], [2.755, 9.396, 21.86], [2.466, 9.037, 18.924], [5.478, 5.895, 21.663], [4.2, 7.722, 18.96], [6.608, 7.593, 20.043], [4.285, 4.815, 19.527], [8.336, 0.648, 23.675], [4.229, 9.396, 23.249], [6.892, 0.646, 22.149], [5.89, 5.954, 17.47], [9.593, 9.692, 19.571], [7.653, 9.623, 16.354], [8.804, 2.074, 14.417], [2.752, 2.396, 21.862], [2.756, 5.895, 21.86], [9.569, 1.733, 16.228], [5.525, 0.647, 23.622], [1.642, 0.645, 22.145], [10.208, 6.306, 19.758], [4.759, 6.232, 15.102], [8.004, 9.396, 21.866], [1.644, 7.646, 22.146], [1.632, 0.649, 19.928], [8.335, 7.643, 23.674], [0.276, 7.647, 23.618], [6.891, 4.146, 22.146], [3.138, 5.7, 17.031], [7.456, 2.267, 18.862], [6.072, 5.719, 19.443], [5.722, 2.704, 17.962], [7.369, 6.076, 14.971], [2.76, 8.653, 16.948], [6.172, 9.621, 12.495], [3.352, 1.687, 13.041], [0.337, 8.184, 15.941], [4.797, 4.042, 16.477], [0.46, 5.689, 17.894], [4.162, 2.1, 19.696], [4.156, 0.243, 16.278], [6.582, 0.044, 14.899], [8.29, 7.961, 15.646], [9.867, 0.198, 12.899], [1.617, 7.325, 19.914], [8.586, 5.676, 18.64], [9.227, 5.317, 15.934], [1.249, 9.281, 13.483]]}, "structure_after_r2SCAN": {"cell_angstrom": [10.5, 10.5, 29.0], "elements": "Si O Si O O Si Si O Si O O O O Si O Si O O O O Si O Si O O Si Si Si O O O O Si O O Si O O O Si O O O Si O Si O O O O O O O Si Si O O O O O O O Si Si Si O Si O O Si O O O Hf O O O Hf Hf O Hf O O O O O O O O O O Hf O O O Hf O O O Hf O O O O O Hf O O O Hf O Hf O Hf Hf O Hf O O O O O Hf Hf O Hf Hf O O O Hf O Hf Hf O O Hf O O O Hf O Hf Hf O Ho O Sr Sr Sr Ho O Sr Sr O O Sr O O O O", "tags": "00001100011011111111101000011110101011010100110101001100111000000000110012211121221212212221111111212211222122122122121112221111221221122122211111111111111111111", "positions_angstrom": [[4.75, 7.036, 8.672], [2.42, 5.132, 5.926], [0.911, 1.338, 6.191], [9.968, 1.146, 5.422], [6.196, 1.651, 12.601], [7.903, 6.386, 9.036], [4.015, 5.354, 6.304], [6.361, 6.863, 8.882], [9.177, 10.267, 5.855], [8.242, 9.217, 11.257], [4.645, 5.423, 12.324], [8.077, 5.046, 8.024], [4.507, 2.118, 14.924], [3.587, 9.347, 9.868], [4.377, 7.875, 10.035], [2.676, 9.006, 12.93], [3.159, 5.012, 10.123], [2.385, 3.969, 12.343], [4.508, 0.16, 9.357], [2.269, 8.834, 9.079], [1.741, 4.737, 9.386], [4.184, 5.686, 7.912], [4.591, 6.689, 13.366], [8.884, 2.545, 8.137], [4.571, 6.675, 5.516], [6.017, 2.934, 6.279], [1.333, 4.062, 6.52], [6.295, 2.562, 11.281], [3.201, 7.459, 12.972], [8.502, 5.818, 10.425], [3.184, 9.704, 11.429], [9.097, 10.41, 7.495], [0.807, 3.453, 11.874], [2.568, 8.235, 5.535], [4.729, 3.15, 11.154], [8.727, 3.839, 7.163], [0.069, 8.387, 10.087], [6.599, 1.518, 10.028], [7.56, 3.459, 6.074], [8.477, 4.853, 11.763], [10.188, 4.301, 6.526], [7.855, 5.599, 12.971], [1.618, 2.688, 5.685], [0.97, 7.788, 8.888], [1.134, 6.203, 9.073], [9.095, 9.063, 9.934], [4.386, 8.223, 7.612], [0.86, 1.947, 12.36], [6.209, 0.022, 7.53], [9.54, 0.281, 9.759], [0.701, 8.116, 7.353], [10.209, 9.089, 5.334], [0.87, 3.725, 10.268], [9.371, 4.688, 17.153], [6.171, 10.5, 5.9], [0.667, 1.459, 7.79], [8.551, 7.907, 8.823], [7.507, 3.592, 11.278], [3.6, 9.923, 13.871], [5.818, 1.536, 5.439], [7.659, 10.104, 5.325], [1.819, 3.884, 8.041], [4.148, 8.184, 5.989], [5.887, 1.155, 8.64], [1.2, 8.951, 6.049], [4.926, 4.071, 5.886], [9.696, 1.158, 8.381], [5.078, 9.391, 5.399], [9.975, 4.309, 12.216], [3.731, 4.43, 11.506], [1.77, 10.483, 6.06], [5.759, 2.565, 7.849], [9.425, 10.066, 15.452], [4.076, 2.067, 22.939], [0.076, 9.071, 21.35], [5.925, 7.527, 13.342], [0.305, 8.857, 18.035], [5.725, 9.006, 18.957], [6.742, 7.317, 21.836], [0.764, 1.269, 16.872], [4.079, 5.566, 22.938], [2.933, 0.318, 23.361], [2.418, 2.948, 17.958], [5.375, 7.316, 23.308], [6.5, 3.785, 15.253], [0.078, 5.569, 21.35], [5.327, 9.07, 21.352], [5.591, 8.717, 16.858], [0.123, 3.817, 23.305], [7.852, 2.067, 21.547], [7.855, 5.568, 21.545], [0.614, 1.971, 18.726], [3.94, 10.031, 18.647], [7.634, 1.185, 16.634], [0.927, 3.907, 19.732], [4.204, 7.082, 16.699], [9.378, 3.066, 17.548], [7.766, 9.239, 18.168], [8.183, 3.818, 23.358], [2.394, 4.842, 18.554], [5.324, 2.068, 21.352], [2.934, 7.318, 23.36], [9.251, 0.958, 19.015], [6.912, 3.654, 19.685], [0.073, 2.066, 21.348], [9.328, 2.066, 22.935], [2.932, 3.818, 23.363], [9.11, 7.539, 19.907], [5.374, 3.816, 23.308], [9.331, 9.066, 22.939], [6.471, 0.418, 19.65], [9.327, 5.566, 22.936], [0.126, 0.318, 23.307], [6.646, 1.916, 14.634], [1.491, 3.818, 21.834], [2.604, 9.068, 21.548], [2.312, 8.777, 18.664], [5.327, 5.567, 21.351], [4.027, 7.47, 18.709], [6.478, 7.295, 19.734], [4.274, 4.498, 19.072], [8.185, 0.319, 23.363], [4.078, 9.068, 22.937], [6.741, 0.318, 21.837], [5.788, 5.748, 17.169], [9.449, 9.388, 19.292], [7.526, 9.384, 16.106], [8.691, 1.93, 14.213], [2.602, 2.068, 21.55], [2.605, 5.566, 21.548], [9.505, 1.479, 15.965], [5.374, 0.319, 23.31], [1.491, 0.317, 21.833], [10.06, 5.996, 19.459], [4.584, 6.077, 14.872], [7.853, 9.068, 21.554], [1.493, 7.317, 21.834], [1.488, 0.324, 19.616], [8.184, 7.315, 23.362], [0.125, 7.319, 23.306], [6.74, 3.817, 21.834], [3.003, 5.459, 16.789], [7.341, 1.932, 18.604], [6.067, 5.423, 19.109], [5.603, 2.308, 17.659], [7.2, 5.875, 14.913], [2.619, 8.431, 16.691], [6.085, 9.552, 12.344], [3.32, 1.59, 12.895], [0.222, 7.978, 15.613], [4.636, 3.795, 16.365], [0.322, 5.394, 17.604], [4.035, 1.818, 19.404], [4.008, 0.08, 16.125], [6.456, -0.154, 14.686], [8.21, 7.699, 15.53], [9.8, 0.132, 12.727], [1.477, 6.984, 19.6], [8.418, 5.349, 18.334], [9.072, 4.992, 15.65], [1.123, 9.108, 13.26]]}, "notes_on_the_results": {"known_limit": "Where our DFT code holds a lanthanide's 4f shell in the core, it uses pslibrary's PAW files with an added f projector. That projector was set by agreement with VASP, so a repeat in VASP isn't wholly independent. "}, "run_times": ["melt and quench of 2 cells with the learned potential PET-MAD, 64 runs (161 atoms): 2,515 to 6,656 s each on 4 vCPUs (AMD EPYC, Intel Xeon).", "r²SCAN relaxation in our DFT code, 128 runs (161 atoms): 128 to 1,848 s each on 16 vCPUs (AMD EPYC, Intel Xeon).", "HSE06 single point in our DFT code, 4 runs (161 atoms): 502 to 836 s each on 16 vCPUs (AMD EPYC, Intel Xeon)."]}